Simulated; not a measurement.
{"material": "amorphous Si₈₉Y₁₁ oxide", "nominal_atomic_percent": {"O": 66.04, "Si": 30.22, "Y": 3.74}, "how_its_cells_were_made": "The learned potential PET-MAD-S 1.6 cooled 6 melts of about 101 atoms (starting temperature 4200 to 4500 K) at 92 to 99 K/ps, with its pressure corrected to DFT's, to 45% of their starting temperature, and then to 300 K in a few ps. VASP, in r²SCAN+rVV10 without spin, then relaxed each glass's atoms and volume at 0 K. Springs kept the hot anions from pairing. So fast a quench leaves more disorder than a real glass has, and the composition may really crystallise or unmix.", "cell": "Number 5 of 6. One cell's values scatter about the glass's.", "atoms_in_the_cell": {"O": 68, "Si": 31, "Y": 4}, "structure": {"method": "A learned potential's quench, last relaxed in r²SCAN+rVV10 by our DFT code.", "cubic_cell_side_angstrom": 11.718, "positions_angstrom": {"O": [[4.16, 8.82, 1.09], [8.52, 2.96, 9.76], [7.07, 7.49, 8.42], [0.02, 6.88, 1.2], [1.61, 1.64, 9.34], [10.5, 1.92, 11.1], [11.12, 11.63, 9.54], [4.16, 0.65, 9.88], [10.93, 2.7, 8.63], [1.92, 6.03, 5.79], [2.25, 8.03, 8.57], [0.16, 6.64, 9.81], [2.93, 9.33, 5.83], [9.39, 10.04, 8.23], [5.31, 0.59, 5.67], [2.13, 10.6, 1.33], [3.86, 5.23, 7.64], [9.25, 11.15, 11.39], [4.15, 7.72, 4.31], [2.15, 1.47, 4.33], [8.23, 6.1, 4.44], [11.07, 8.59, 5.17], [9.19, 7.58, 6.74], [7.72, 5.45, 6.97], [6.61, 1.32, 10.63], [0.05, 7.5, 7.37], [2.15, 1.98, 1.36], [5.5, 10.75, 11.51], [3.6, 10.1, 3.34], [3.41, 9.53, 10.4], [0.64, 10.88, 4.51], [7.29, 11.21, 4.15], [3.75, 2.65, 8.21], [4.63, 1.29, 0.68], [9.16, 6.97, 2.17], [2.42, 5.73, 1.58], [9.71, 6.88, 11.33], [3.28, 2.91, 10.81], [8.28, 0.54, 8.8], [11.59, 10.54, 6.97], [9.37, 6.16, 8.9], [0.77, 3.8, 4.92], [8.53, 8.82, 3.9], [7.37, 10.89, 6.69], [5.49, 9.72, 5.23], [2.89, 3.93, 3.5], [5.81, 6.22, 5.29], [5.7, 8.3, 10.62], [4.19, 3.78, 1.27], [1.44, 3.86, 7.92], [6.53, 2.38, 8.14], [10.54, 4.49, 10.54], [10.95, 5.91, 5.56], [2.7, 10.69, 8.09], [11.28, 11.56, 0.77], [6.8, 3.8, 5.17], [3.22, 3.3, 5.93], [4.67, 8.69, 8.23], [0.88, 1.47, 6.86], [1.97, 8.18, 2.43], [9.22, 10.95, 2.43], [10.3, 9.04, 1.02], [0.69, 6.08, 3.5], [4.74, 5.65, 2.88], [6.86, 10.02, 9.04], [9.76, 10.85, 5.0], [11.71, 9.21, 9.3], [6.57, 7.45, 3.0]], "Si": [[8.16, 7.33, 3.38], [7.43, 1.84, 9.32], [9.93, 10.58, 1.05], [5.26, 0.57, 11.1], [0.68, 5.44, 4.97], [5.36, 6.76, 3.81], [10.58, 0.34, 11.0], [0.63, 7.81, 8.81], [3.19, 1.9, 9.57], [7.2, 5.3, 5.44], [3.49, 2.46, 0.65], [4.7, 9.35, 11.38], [10.39, 6.04, 10.14], [2.2, 3.04, 4.64], [11.19, 10.2, 5.37], [4.03, 9.32, 4.68], [10.11, 3.04, 9.97], [1.29, 6.73, 2.18], [2.98, 3.93, 7.46], [8.34, 6.68, 7.79], [2.93, 9.41, 1.99], [6.11, 8.59, 9.08], [6.33, 11.1, 5.46], [7.97, 10.82, 8.18], [10.95, 10.39, 8.49], [3.22, 9.4, 8.81], [10.23, 7.42, 1.04], [8.67, 10.43, 3.87], [3.52, 4.78, 2.3], [0.73, 2.37, 8.15], [10.7, 7.37, 6.18]], "Y": [[2.05, 11.56, 6.18], [5.51, 2.6, 6.38], [3.48, 7.08, 6.63], [1.3, 0.42, 2.47]]}}, "density": {"method": "The volume that VASP's r²SCAN+rVV10 gave after the learned potential's quench.", "known_error": "It was 4% from the measured density (root mean square) in 45 oxide glasses and dense films.", "caution": "Some of these results are doubtful; see the notes after them.", "g_per_cm3": 2.39, "notes_on_the_results": {"caution": ["In this cell, 9.1% of the volume lies over 2.2 Å from any atom, where another cell of this glass has 2%. Such holes can put the density, the conductivity and the dielectric constants far under a dense film's."]}}, "thermal_conductivity": {"method": "Calculated by the harmonic theory of Allen and Feldman, in r²SCAN+rVV10 without spin, by our plane-wave PAW DFT code. That relaxed the cell's atoms again at its volume, to 0.003 eV/Å, and found its force constants by perturbation theory, at 500 eV and Γ. They were interpolated to 4×4×4 wavevectors, with the long-ranged forces of the Born charges. A mode's diffusivity sums its couplings to the others by the heat flux, and we gave that sum's delta function a Gaussian's standard deviation of 1.4 meV, which is four spacings of the lower half of the modes. The modes have Bose–Einstein statistics, and the structure is frozen at every temperature. Anharmonicity, the long free paths of sound waves, any electrons' heat and a film's interfaces are left out.", "known_error": "It usually reads low, and it failed its check on films. For about 55 bulk oxide glasses at room temperature, it gave a median 0.8 of the measured value, and 0.65 to 1.1 for eight in ten. About a quarter of those were measured as diffusivities, which we multiplied by our own heat capacities. For 19 oxide and nitride films the median was 0.8 too, but that range was 0.5 to 1.6, and it predicted the changes between one laboratory's films no better than assuming none. In–Zn and In–Ga–Zn oxides read 0.45 to 0.75, and no oxide of Hf or Zr could be checked. Other temperatures are nearly unchecked, and the cold values can be much lower still, as Si₃N₄'s was at 100 K.", "at_300_k_w_per_m_k": 0.724, "along_x_y_and_z_at_300_k_w_per_m_k": [0.7, 0.671, 0.801], "by_temperature_w_per_m_k": {"100 K": 0.375, "150 K": 0.51, "200 K": 0.604, "250 K": 0.672, "300 K": 0.724, "400 K": 0.796, "500 K": 0.841, "600 K": 0.871}}, "dielectric_response": {"method": "Perturbation theory in r²SCAN+rVV10 by our DFT code, on a shifted 2×2×2 mesh, with the ions' part from the harmonic modes at Γ. One soft mode can dominate that part in a cell.", "known_error": "These weren't themselves checked against measurements. In 356 oxide cells both constants were a median 2% above those of a method in VASP, whose static constant erred by about 25% against measured oxides. That one was 1.6 to 1.8 times too high for five of nine films with much La or Zr, and only 0.4 to 0.6 of the four highest measured constants, those of Nb₂O₅, SrTa₂O₆, LaLuO₃ and a bismuth borate.", "electronic_dielectric_constant": 2.22, "static_dielectric_constant": 4.57, "mean_born_charges_e": {"O": -1.65, "Si": 3.17, "Y": 3.44}}, "run_times": ["r²SCAN+rVV10 relaxation, perturbation theory with a field and Allen–Feldman sums in our DFT code (103 atoms): 820 s on 16 vCPUs (AMD EPYC)."]}